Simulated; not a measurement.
{"formula": "Pr2Be2GeO7", "space_group": "P-42_1m", "property": "relaxed structure and formation energy", "method": {"name": "r²SCAN", "program": "our DFT code", "known_error": "On compounds of trivalent lanthanides with 4f in the core in our tests, it missed measured volumes by 1.5% and five formation enthalpies by 0.1 eV per atom on average. Its competing phases and elements may have used any of our builds. Put on one zero, their energies agreed within 0.13 meV per atom in nine of ten, but about one magnetic run in fifty ended in another state."}, "notes": ["A learned potential took the relaxation's first steps, and DFT finished it. No distortion of lower symmetry was looked for, except any that an order of spins or orbitals brings, so the crystal may be unstable against one.", "The hull is built from a list of measured and predicted phases of these elements, in the same method. Most of those were relaxed by a learned potential and then loosely by DFT, which in a few left the potential's cell as it was.", "A label such as O1 counts that element's sites, in the structure's order.", "The formation energy is relative to double hcp Pr, hcp Be, diamond Ge and O₂ molecules.", "Our list of phases has no other structure of this formula, so none was compared.", "Pr is calculated as trivalent, with its 4f electrons held in the core, so their moment and levels are left out. Its PAW file is pslibrary's, regenerated with an added f projector that was set by agreement with VASP.", "Holding 4f in the core leaves false steps in formation energy from one lanthanide to the next. In our tests against measurement, and relative to La₂O₃, the sesquioxides in plain r²SCAN are bound too weakly by 0.4 eV for each Pr, 0.25 for Nd and 0.1 for Sm, and too strongly by up to 0.1 for Tb to Er and 0.2 for Tm. Gd's and Lu's, with 4f in the valence, are 0.15 and 0.2 too weak on that scale. The steps are smaller in alloys. The energy above the hull mostly cancels these steps. A frozen 4f shell overstates the lanthanides' contraction. In our r²SCAN tests against measured cells, insulators' volumes were typically 2% too large with Pr or Nd and 1 to 2% too small with Dy to Tm, against 0.5% too large with Y, La or Lu. Pr's filled 4f level can really lie above the anions' bands, and narrow the gap greatly. Pr₂O₃'s measured optical gap is 3.9 eV (quoted by Boust et al., arXiv:2110.00400), while in our test HSE06 gave 5.3 with Pr's 4f shell frozen.", "The gap in r²SCAN is usually too narrow, unless a real 4f level lies inside it."], "values": {"formation_energy_eV_per_atom": -3.054, "energy_above_hull_meV_per_atom": 0, "band_gap_eV": 5.03, "gap_is_direct": true, "least_direct_gap_eV": 5.03, "density_g_per_cm3": 5.62, "volume_Å3_per_atom": 11.94, "magnetic_order_without_4f_moments": "none", "dimensions_of_bonding": 3, "is_polar": false, "nearest_neighbours_Å": {"Be–O": 1.57, "Ge–O": 1.75, "Pr–O": 2.39}, "neighbours": {"Pr": "8 O at 2.39 to 2.67 Å", "Be": "4 O (1 at 1.57, 1 at 1.58 and 2 at 1.73 Å) [BeO₄ tetrahedron, uneven bonds, angles 102 to 117°]", "Ge": "4 O at 1.75 Å [GeO₄ tetrahedron]", "O1": "2 Be at 1.57 Å (132° apart) and 2 Pr at 2.39 Å", "O2": "1 Be at 1.58 Å and 3 Pr (1 at 2.41 and 2 at 2.53 Å)", "O3": "1 Be at 1.73 Å, 1 Ge at 1.75 Å and 2 Pr at 2.48 and 2.67 Å"}, "shortest_distances_of_other_pairs_Å": {"Be–Be": 2.87, "Be–Ge": 2.98, "Pr–Be": 3.17, "Pr–Pr": 3.44, "Pr–Ge": 3.77}, "lowest_mixture_of_other_formulas": [{"formula": "Pr2GeO5", "space_group": "P2_1/c", "share_of_atoms": 0.667, "formation_energy_eV_per_atom": -3.043, "structure_is_by_analogy": true}, {"formula": "BeO", "space_group": "P6_3mc", "share_of_atoms": 0.333, "formation_energy_eV_per_atom": -2.978, "structure_is_from": "the Materials Project"}], "energy_above_that_mixture_meV_per_atom": -32}, "measured": ["Measured at an unlisted temperature: a = 7.611 Å and c = 4.919 Å (Ochi et al., Journal of the Ceramic Association Japan, 1983; COD 1536213). The relaxed volume is 0.5% larger. In the measured cell, the relaxed fractional coordinates put every atom within 0.07 Å of its measured place. One Ge atom's 4 nearest O in the measured crystal lie at a mean of 1.70 Å, and in the relaxed one the same atoms lie at a mean of 1.75 Å. Either the calculation or the measurement may be at fault, since published coordinates are often much less sure than the cell.", "Measurements find no magnetic order (though the spins freeze; quoted by Pula et al., arXiv:2505.04868, 2025). The calculation holds the 4f electrons of Pr in the core, and so leaves out their moments.", "Measured: volume 11.87 Å³/atom (diffraction)."], "structure": {"cell": {"a": 7.627, "c": 4.925}, "sites": [["Pr", "4e", 0.1597, 0.6597, 0.4956], ["Be", "4e", 0.367, 0.867, 0.0392], ["Ge", "2a", 0, 0, 0], ["O", "2c", 0, 0.5, 0.8324], ["O", "4e", 0.3583, 0.8583, 0.7196], ["O", "8f", 0.0769, 0.1732, 0.7987]], "relaxed_in": "r²SCAN", "before_relaxation": {"source": "a measured one from the Crystallography Open Database", "space_group": "P-42_1m", "cell": {"a": 7.611, "c": 4.919}, "sites": [["Pr", "4e", 0.1595, 0.6595, 0.4974], ["Be", "4e", 0.37, 0.87, 0.04], ["Ge", "2a", 0, 0, 0], ["O", "2c", 0, 0.5, 0.837], ["O", "4e", 0.361, 0.861, 0.728], ["O", "8f", 0.078, 0.165, 0.802]]}}, "notes_on_the_results": {"notes": ["Through its 8 O, Pr shares a face with 1 Pr, edges with 4 Pr and 3 Be, and corners with 3 Be and 4 Ge. Through its 4 O, Be shares edges with 3 Pr, and corners with 3 Pr, 1 Be (Be–O–Be 132°) and 2 Ge. Through its 4 O, Ge shares corners with 8 Pr and 4 Be.", "The relaxed crystal is itself among the listed phases, one from the Materials Project, and the Materials Project or the COD lists a sample in its space group.", "No moments survive from a start with parallel spins.", "The band gap is direct, at Γ."]}, "run_times": {"relaxation_and_ground_state": ["The learned potential PET-OMat, first guess at the structure, which DFT may not use (24 atoms): 11 s on 4 vCPUs (Intel Xeon).", "Our DFT code, r²SCAN single point, 2 runs (24 atoms): 26 s (128 k-points) and 39 s (45 k-points, spin-polarised) on 4 vCPUs (AMD EPYC).", "Our DFT code, r²SCAN relaxation (24 atoms, 45 k-points, 6 steps): 10 s on 16 vCPUs (AMD EPYC).", "Our DFT code, r²SCAN single point with band energies (24 atoms, 45 k-points, bands at 43 k-points): 11 s on 16 vCPUs (AMD EPYC).", "Our DFT code, r²SCAN single point with band energies (24 atoms, 45 k-points, bands at 3 k-points): 15 s on 4 vCPUs (AMD EPYC).", "Together these used 12 vCPU-minutes."]}}